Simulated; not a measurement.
{"formula": "Cr2S3", "space_group": "P-3", "property": "effective masses", "method": {"name": "r²SCAN without spin–orbit coupling or phonons, as the bare bands' conductivity masses, averaged over each edge's carriers at 300 K", "program": "The DFT code and BoltzTraP2 26.3.1", "known_error": "We have no test on magnets, whose masses depend strongly on the functional."}, "notes": ["A carrier's mass is the harmonic mean over directions.", "The distance to the next band is the least at one k-point, among the states within 0.1 eV of the edge.", "A density-of-states mass is that of one band with both spins which would hold as many carriers.", "The moments are held in their order, which a real crystal may have lost at 300 K. Another order, even of nearly the same energy, can halve or double a heavy mass.", "The remaining notes are on the crystal's structure and ground state.", "r²SCAN can choose the wrong magnetic order, or give one to a crystal that really has none."], "caution": "The crystal's structure or ground state is in some doubt; see the notes after the results.", "structure": {"cell": {"a": 5.953, "c": 11.266}, "sites": [["Cr", "1a", 0, 0, 0], ["Cr", "1b", 0, 0, 0.5], ["Cr", "2d", "1/3", "2/3", 0.0092], ["Cr", "2d", "1/3", "2/3", 0.4838], ["Cr", "2d", "1/3", "2/3", 0.753], ["S", "6g", 0.0119, 0.3409, 0.8805], ["S", "6g", 0.0197, 0.6747, 0.6191]], "relaxed_in": "r²SCAN", "starting_structure": "a calculated one from the Materials Project"}, "values": {"electron_mass_mₑ": 0.8, "electron_masses_by_direction_mₑ": {"in the ab plane": 1.3, "along c": 0.45}, "electron_density_of_states_mass_mₑ": 0.91, "effective_density_of_conduction_states_at_300_K_per_cm3": 2.2e+19, "conduction_bottom_at": "Γ", "distance_to_the_next_conduction_band_of_its_spin_eV": 0.0, "distance_to_the_conduction_bottom_of_the_other_spin_eV": 0.5, "hole_mass_mₑ": 1.6, "hole_masses_by_direction_mₑ": {"in the ab plane": 2.0, "along c": 1.2}, "hole_density_of_states_mass_mₑ": 4.1, "effective_density_of_valence_states_at_300_K_per_cm3": 2.1e+20, "valence_top_at": "Γ", "distance_to_the_next_valence_band_of_its_spin_eV": 0.0, "distance_to_the_valence_top_of_the_other_spin_eV": 0.05}, "ground_state": {"method": "r²SCAN", "program": "dft", "energy_above_hull_meV_per_atom": 0, "magnetic_order": "ferrimagnetic", "kind_of_order_is_decided_in_this_method": false}, "notes_on_the_results": {"notes": ["Two bands of one spin meet at the conduction bottom, to within 5 meV.", "Two bands of one spin meet at the valence top, to within 5 meV.", "The remaining notes are on the crystal's structure and ground state.", "The crystal's relaxation began in space group P3 with 20 atoms in the primitive cell, and ended within 0.03 Å of the higher symmetry of space group P-3.", "The magnetic order is undecided, since the lowest states are too close to rank with confidence.", "Against the structure on which the magnetic orders were first compared, the lowest one's relaxation strains the crystal by up to 1.1% and shifts atoms by up to 0.08 Å.", "Without a U, the gap in r²SCAN of a compound with moments on an open d shell can be several times too narrow."]}, "run_times": {"this_property": ["r²SCAN single point with band energies, 6 runs (20 atoms, 144 k-points, spin-polarised): from 24 s (bands at 35 k-points) to 1.7 min (bands at 253 k-points) on 16 vCPUs, summing to 5.4 min.", "BoltzTraP2, band interpolation and Boltzmann transport (20 atoms, 15 bands, 653 irreducible k-points): 46 s on 4 vCPUs (AMD EPYC).", "Together these used 89 vCPU-minutes."]}}